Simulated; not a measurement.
{"formula": "FeGa", "space_group": "R-3m", "property": "magnetic moments under pressure", "method": {"name": "r²SCAN, from cells of slightly less and more volume with the shape and atoms relaxed, at 0 K", "program": "dft", "known_error": "In our tests of r²SCAN on three strongly magnetic metals, the net moment's fall with pressure was within 12% of the measured one in two of them, but three times too small in YFe₂, and in 29 crystals whose d ln m/d ln V was 1 or more, another meta-GGA found no magnetic order in half, and typically differed by a factor of two in the rest."}, "notes": ["The remaining notes are on the crystal's structure and ground state.", "r²SCAN puts the magnetic metals Cr, Fe and Co too low in energy beside many of their compounds, so one that has been made can seem unstable, most of all where that element is among its competing phases.", "r²SCAN can give a metal moments that are too large, or that the real one lacks, and can choose the wrong order."], "structure": {"cell": {"a": 12.464, "c": 7.7}, "sites": [["Fe", "3a", 0, 0, 0], ["Fe", "18h", 0.0731, 0.9269, 0.251], ["Fe", "18h", 0.1153, 0.8847, 0.5819], ["Ga", "3b", 0, 0, 0.5], ["Ga", "18f", 0.3873, 0, 0], ["Ga", "18h", 0.1163, 0.8837, 0.9256]], "relaxed_in": "r²SCAN", "starting_structure": "a measured one from the Crystallography Open Database"}, "values": {"log_moment_slope_with_log_volume": 0.58, "hydrostatic_bulk_modulus_GPa": 132}, "ground_state": {"method": "r²SCAN", "program": "dft", "energy_above_hull_meV_per_atom": 11, "magnetic_order": "ferromagnetic"}, "notes_on_the_results": {"notes": ["With 2% less and more volume (steps of 0.02 in ln V), and the shape and atoms relaxed, in the same magnetic order, the pressure changes by +2.76 and −2.51 GPa, which is a bulk modulus of 132 GPa. Each 1% of volume changes a by 0.32% and c by 0.36%.", "The integral of the spin density's size, which is 1.41 μB per atom, changes by −1.17% when squeezed and by +1.15% when stretched, so d ln m/d ln V is 0.58. The net moment changes by −0.013 and +0.012 μB per formula unit."]}, "run_times": {"this_property": ["r²SCAN relaxation in a fixed cell, 7 runs (26 atoms, 256 k-points, spin-polarised): from 64 s (2 steps) to 93 s (4 steps) on 16 vCPUs (AMD EPYC), summing to 8.6 min."]}}